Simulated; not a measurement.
{"formula": "Pt12CuSn3", "space_group": "P4/mmm", "property": "orbital make-up of the electronic states", "method": {"name": "r²SCAN, with Löwdin's projections of the states", "program": "our DFT code", "known_error": "In our tests on 61 crystals, our DFT code and VASP agreed within 0.05 eV on a centre and 1 point on a share nine times in ten, but another choice of orbitals often changes a share by 10 to 60% of itself, and typically moves a centre by 0.1 eV, or by 0.3 for an early metal's d and 0.7 for a metal's p."}, "notes": ["Our DFT code projects the states on free atoms' orbitals, made orthogonal by Löwdin's method, and our own script averages over energy, so counts and shares are approximate.", "A shell's centre is the mean energy of the middle 80% of its filled states, over all its element's atoms, and its marks are the means around their 10% and 90% points. Its count includes its share of the bonds, so a formally empty shell has one too.", "Energies are from the Fermi level, and states are counted down to −12 eV, or −17 for Sn 5s and Sn 5p. A shell may have gaps between its marks, so its centre is a mean and needn't be a level. Weight in a distant band can pull a mark far out, and the centre too.", "Densities of states are of both spins, and are converged to about 5%, except beside narrow peaks and in dips. Those at the Fermi level are averaged over about 0.1 eV, so beside a steep edge they take in its tail.", "The rest of the states lies in shells that aren't named, such as most elements' outer s, or in no orbital, as between the atoms. Most metals' empty p shells aren't projected on, so their neighbours' counts and shares take in part of that weight.", "These states are calculated without spin–orbit coupling, which would split Pt 5d and Sn 5p."], "values": {"filled_shells": {"Pt 5d": {"electrons_per_atom": 9.0, "centre_eV": -3.34, "lower_mark_eV": -5.8, "upper_mark_eV": -1.0}, "Cu 3d": {"electrons_per_atom": 9.8, "centre_eV": -1.92, "lower_mark_eV": -3.7, "upper_mark_eV": -0.7}, "Sn 5s": {"electrons_per_atom": 1.4, "centre_eV": -8.08, "lower_mark_eV": -10.7, "upper_mark_eV": -1.0}, "Sn 5p": {"electrons_per_atom": 2.5, "centre_eV": -5.26, "lower_mark_eV": -7.7, "upper_mark_eV": -1.9}}, "states_at_the_fermi_level_per_eV_per_atom": 0.66, "mean_states_per_eV_per_atom_in_ranges_from_the_fermi_level": {"−1.5 to 0 eV": 1.02, "−0.3 to 0 eV": 0.87, "0 to 0.3 eV": 0.49, "0 to 1.5 eV": 0.35}, "shares_at_the_fermi_level_percent": {"Pt 5d": 82, "Cu 3d": 5, "Sn 5p": 3, "Sn 5s": 3, "the rest": 8}, "states_at_the_fermi_level_per_eV_per_atom_of_its_element": {"Pt 5d": 0.72, "Cu 3d": 0.48, "Sn 5s": 0.095, "Sn 5p": 0.11}}, "structure": {"cell": {"a": 3.984, "c": 15.965}, "sites": [["Pt", "1a", 0, 0, 0], ["Pt", "1b", 0, 0, 0.5], ["Pt", "2g", 0, 0, 0.247], ["Pt", "4i", 0, 0.5, 0.1169], ["Pt", "4i", 0, 0.5, 0.3726], ["Cu", "1c", 0.5, 0.5, 0], ["Sn", "1d", 0.5, 0.5, 0.5], ["Sn", "2h", 0.5, 0.5, 0.2403]], "relaxed_in": "r²SCAN", "starting_structure": "a calculated one from the Alexandria database"}, "ground_state": {"method": "r²SCAN", "program": "our DFT code", "energy_above_hull_meV_per_atom": 17, "magnetic_order": "none"}, "notes_on_the_results": {"notes": ["Within 1.5 eV of the Fermi level the density of states, per eV and atom and averaged over about 0.1 eV, is highest (1.32) at the lower end of that range. Within 1.5 eV of the Fermi level it is lowest (0.096) at +0.60 eV."]}, "run_times": {"this_property": ["Our DFT code, r²SCAN single point with density of states (16 atoms, 243 k-points, 1,445-point k-mesh for the density of states): 70 s on 16 vCPUs (Intel Xeon)."]}}